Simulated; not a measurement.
{"formula": "Mn3CrP6Te2O24", "space_group": "P1", "property": "effective masses", "method": {"name": "r²SCAN+U without spin–orbit coupling or phonons, as the bare bands' conductivity masses, averaged over each edge's carriers at 300 K", "program": "The DFT code and BoltzTraP2 26.3.1"}, "notes": ["A carrier's mass is the harmonic mean over directions.", "The distance to the next band is the least at one k-point, among the states within 0.1 eV of the edge.", "The moments are held in their order, which a real crystal may have lost at 300 K. Another order, even of nearly the same energy, can halve or double a heavy mass.", "Values are capped at 50 mₑ. A heavier mass is only rough, and the interpolation's noise can make it far too light.", "These masses can depend strongly on the U, and with the same U two codes differed by a quarter in one of our tests. Real carriers in such a crystal may hop as small polarons, which are left out.", "The remaining notes are on the crystal's structure and ground state.", "In our tests on oxides, the gap in r²SCAN with a U missed measured ones by 0.5 eV on average, and was about as often too wide as too narrow.", "r²SCAN+U can choose the wrong magnetic order, or give one to a crystal that really has none.", "With a U, an order of the d orbitals can distort a crystal far more than it really does."], "caution": "Some of these results are doubtful; see the notes after them.", "values": {"electron_mass_mₑ": "over 50", "electron_masses_by_direction_mₑ": {"at 8° from [101]": "over 50", "at 18° from [110]": "over 50", "at 16° from [011]": "over 50"}, "electron_density_of_states_mass_mₑ": 17, "effective_density_of_conduction_states_at_300_K_per_cm3": 1.8e+21, "distance_to_the_next_conduction_band_of_its_spin_eV": 1.4, "hole_mass_mₑ": 42, "hole_masses_by_direction_mₑ": {"at 2° from [101]": 16, "at 19° from the normal to the ac plane": "over 50", "at 22° from [10−1]": "over 50"}, "hole_density_of_states_mass_mₑ": 11, "effective_density_of_valence_states_at_300_K_per_cm3": 9.4e+20, "distance_to_the_next_valence_band_of_its_spin_eV": 0.27}, "structure": {"cell": {"a": 7.878, "b": 8.14, "c": 9.276, "alpha": 93.84, "beta": 112.7, "gamma": 117.59}, "sites": [["Mn", "1a", 0, 0, 0], ["Mn", "1a", 0.1422, 0.4571, 0.6102], ["Mn", "1a", 0.8289, 0.7527, 0.6255], ["Cr", "1a", 0.7572, 0.2917, 0.0505], ["P", "1a", 0.2471, 0.6681, 0.3544], ["P", "1a", 0.3036, 0.8987, 0.911], ["P", "1a", 0.6099, 0.5228, 0.7986], ["P", "1a", 0.6771, 0.3982, 0.3426], ["P", "1a", 0.8677, 0.1776, 0.7585], ["P", "1a", 0.9239, 0.0739, 0.2959], ["Te", "1a", 0.3963, 0.1274, 0.5091], ["Te", "1a", 0.4785, 0.6482, 0.153], ["O", "1a", 0.0191, 0.1647, 0.4759], ["O", "1a", 0.0699, 0.5028, 0.2013], ["O", "1a", 0.1037, 0.1036, 0.2519], ["O", "1a", 0.119, 0.7676, 0.7403], ["O", "1a", 0.2089, 0.8343, 0.3804], ["O", "1a", 0.2342, 0.9521, 0.0274], ["O", "1a", 0.3161, 0.6069, 0.5088], ["O", "1a", 0.3803, 0.4543, 0.7733], ["O", "1a", 0.4025, 0.77, 0.9884], ["O", "1a", 0.4553, 0.7725, 0.3227], ["O", "1a", 0.4769, 0.0718, 0.8906], ["O", "1a", 0.5258, 0.202, 0.3676], ["O", "1a", 0.6005, 0.4263, 0.6405], ["O", "1a", 0.6192, 0.0728, 0.63], ["O", "1a", 0.621, 0.3621, 0.1638], ["O", "1a", 0.6271, 0.5537, 0.3831], ["O", "1a", 0.7341, 0.4783, 0.942], ["O", "1a", 0.7366, 0.7403, 0.8194], ["O", "1a", 0.7711, 0.1242, 0.1848], ["O", "1a", 0.7811, 0.8385, 0.2539], ["O", "1a", 0.8898, 0.204, 0.933], ["O", "1a", 0.9114, 0.47, 0.4546], ["O", "1a", 0.9436, 0.0413, 0.7379], ["O", "1a", 0.9946, 0.3736, 0.7372]], "relaxed_in": "r²SCAN+U (U = 1.7 eV on Mn and 1 eV on Cr)", "starting_structure": "a calculated one from the Materials Project"}, "ground_state": {"method": "r²SCAN+U", "program": "dft", "energy_above_hull_meV_per_atom": 54, "magnetic_order": "antiferromagnetic", "kind_of_order_is_decided_in_this_method": false}, "notes_on_the_results": {"notes": ["Electrons: 740 mₑ at 8° from [101], 5400 at 18° from [110] and 9000 at 16° from [011], with a harmonic mean of 1800. Their density-of-states mass, with all bands and valleys, is 17.4 mₑ. At the edge's own wavevector, the next band of its spin lies 1.43 eV higher. Among the states within 0.1 eV of the edge, that vertical distance falls to about 1.40 eV.", "Holes: 15.6 mₑ at 2° from [101], 150 at 19° from the normal to the ac plane and 5500 at 22° from [10−1], with a harmonic mean of 42.3. Their density-of-states mass, with all bands and valleys, is 11.2 mₑ. At the edge's own wavevector, the next band of its spin lies 0.31 eV lower. Among the states within 0.1 eV of the edge, that vertical distance falls to about 0.27 eV.", "The gap of these bands, 1.30 eV, is well under HSE06's, 2.63, but HSE06 can overstate the gaps of such compounds, so either may be the nearer.", "The magnetic cell is twice as large as the crystal's primitive cell. That folds the bands, so the next band can be the same one, brought from another wavevector.", "The remaining notes are on the crystal's structure and ground state.", "The crystal's relaxation began in space group R3 with 36 atoms in the primitive cell, and didn't keep that symmetry.", "The magnetic order is undecided, since the lowest states are too close to rank with confidence.", "The gap depends on the order: in r²SCAN+U, though on other k-points, another state, with a net moment of 7.0 μB per formula unit, has a gap that is about 0.1 eV narrower."], "on_the_method": {"known_error": "We have no test on magnets or on bands as narrow as its electrons' and holes', whose masses depend strongly on the functional and the U, and whose real carriers often hop as small polarons."}}, "run_times": {"this_property": ["r²SCAN+U single point with band energies, 6 runs (72 atoms, 48 k-points, spin-polarised): from 7.0 min (bands at 38 k-points) to 21 min (bands at 160 k-points) on 16 vCPUs (Intel Xeon), summing to 74 min.", "BoltzTraP2, band interpolation and Boltzmann transport (72 atoms, 8 bands, 38 irreducible k-points): 4 s on 4 vCPUs (AMD EPYC).", "Together these used 20 vCPU-hours."]}}